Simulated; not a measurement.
{"formula": "Ca2SnS3", "space_group": "Immm", "property": "band gap under pressure", "method": {"name": "r²SCAN, from cells of slightly less and more volume with the shape and atoms relaxed, at 0 K", "program": "dft", "known_error": "In our tests of r²SCAN on nine mostly stiff crystals without moments, the gap's dE/d ln V was on average 1.0 eV from the measured one and its dE/dP 7 meV per GPa, though a soft crystal's error per GPa can be many times that."}, "notes": ["The slopes leave out spin–orbit coupling, which can change them.", "The remaining notes are on the crystal's structure and ground state.", "The gap in r²SCAN is typically 20 to 30% too narrow, by our tests."], "structure": {"cell": {"a": 4.057, "b": 5.744, "c": 12.265}, "sites": [["Ca", "4i", 0, 0, 0.3345], ["Sn", "2a", 0, 0, 0], ["S", "2d", 0.5, 0, 0.5], ["S", "4j", 0.5, 0, 0.1721]], "relaxed_in": "r²SCAN", "starting_structure": "a calculated one from the Alexandria database"}, "values": {"gap_slope_with_pressure_meV_per_GPa": -40.8, "gap_slope_with_log_volume_eV": 2.46, "least_direct_gap_slope_with_log_volume_eV": 2.45, "hydrostatic_bulk_modulus_GPa": 60.3}, "ground_state": {"method": "r²SCAN", "program": "dft", "energy_above_hull_meV_per_atom": 54, "band_gap_eV": 1.65, "band_gap_with_spin_orbit_eV": 1.6, "magnetic_order": "none"}, "notes_on_the_results": {"notes": ["With 2% less and more volume (steps of 0.02 in ln V), and the shape and atoms relaxed, the pressure changes by +1.25 and −1.16 GPa, which is a bulk modulus of 60.3 GPa. Each 1% of volume changes a by 0.35%, b by 0.33% and c by 0.32%.", "The r²SCAN gap changes by −51 meV when squeezed and by +47 meV when stretched, so dE/d ln V is 2.46 eV and dE/dP is −40.8 meV per GPa.", "The least direct gap changes by −51 meV when squeezed and by +47 meV when stretched, so its dE/d ln V is 2.45 eV and its dE/dP is −40.6 meV per GPa."]}, "run_times": {"this_property": ["r²SCAN relaxation in a fixed cell, 6 runs (6 atoms, 243 k-points): from 9 s (1 step) to 15 s (2 steps) on 4 vCPUs (AMD EPYC), summing to 76 s.", "r²SCAN single point with band energies, 3 runs (6 atoms, 64 k-points, bands at 60 k-points): 9 s each on 4 vCPUs (AMD EPYC), summing to 27 s.", "Together these used 6.9 vCPU-minutes."]}}